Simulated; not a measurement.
{"material": "amorphous In₅₅Zn₄₅ oxide", "family": "amorphous oxide semiconductors", "design": {"base": "In", "second": "Zn", "second_percent": 45, "third": null, "third_percent": 0, "fourth": null, "fourth_percent": 0}, "nominal_atomic_percent": {"In": 24.18, "O": 56.04, "Zn": 19.78}, "method": "One cell of this glass, which learned potentials quenched from the melt and DFT then relaxed. One cell's values scatter about the glass's. Springs kept the hot anions from pairing. So fast a quench leaves more disorder than a real glass has, and the composition may really crystallise or unmix. VASP then calculated the cells in r²SCAN+rVV10 at one k-point, without spin. A cell counts as relaxed if no force is over 0.15 eV/Å. A learned potential proposes how the ions follow a strain or a field, and directions in which it slides are pinned. That can leave one cell's modulus a fifth too high. The moduli are Voigt's averages, an upper bound. Neighbours are counted within 1.32 times the cation's usual distance to its three nearest anions, and their means are over the cations. The mean bond length averages each kind of bond's median. The formation energy is from the elements' crystals and molecules, whose runs had their own cutoff and k-meshes, with no correction. The electrons' responses are plain r²SCAN's. The spectrum is of independent electrons on a finer mesh, with the empty bands raised by HSE06's shift. Tauc's line is fitted where α is 30,000 to 200,000 per cm, and no gap is given where it ends well below the cells' lowest transitions. The index is at 633 nm, from ε∞ in a finite field, with that spectrum's dispersion.", "check_against_measurements": {"summary": "Against measurements on dense films and bulk glasses of oxides and oxynitrides, this method's mean error, and its root-mean-square error in a change, were: density 1% low and 5% (45 cases); Young's modulus 18% low and 21% (29 cases); index 1% high and 3% (34 cases); dielectric constant κ 3% low and 37% (76 cases); Tauc gap 13% low and 23% (31 cases, and 1 with no value). Over amorphous materials of all sorts, they were 1% high and 2% for 50 bond lengths, and 1% high and 13% for 53 coordination numbers. No formation energy or thermal conductivity was compared.", "properties": {"density": {"bar": "met", "least_change_taken_as_resolved": "12%"}, "Young's modulus": {"bar": "missed, with an error in a change of 21% (23% among films), against a bar of 11% and 64% for predicting no change", "least_change_taken_as_resolved": "26%"}, "refractive index": {"bar": "missed, with an error in a change of 4.1% among films, against a bar of 3.5% and 19% for predicting no change", "least_change_taken_as_resolved": "7%"}, "dielectric constant κ": {"bar": "missed, with an error in a change of 37% (45% among films), against a bar of 15% and 90% for predicting no change", "least_change_taken_as_resolved": "57%"}, "mean bond length": {"bar": "missed, with an error in a change of 2.7% among films, against a bar of 2% and 22% for predicting no change", "least_change_taken_as_resolved": "4%"}, "mean coordination number": {"bar": "missed, with an error in a change of 13% (15% among films), against a bar of 10% and 69% for predicting no change", "least_change_taken_as_resolved": "17%"}}}, "atoms_in_the_cell": {"In": 24, "O": 56, "Zn": 20}, "density_g_per_cm3": 6.341, "youngs_modulus_gpa": 98.953, "mean_coordination": 4.909, "mean_bond_length_angstrom": 2.093, "formation_energy_ev_per_atom": -1.663, "static_dielectric_constant": 14.862, "bulk_modulus_gpa": 100.323, "shear_modulus_gpa": 37.044, "hse06_gap_between_levels_at_gamma_ev": 1.939, "failures": [], "structure_from_the_learned_potential": {"cubic_cell_side_angstrom": 10.939, "positions_angstrom": {"In": [[1.576, 0.104, 5.662], [5.549, 7.512, 5.772], [3.915, 2.655, 5.274], [4.634, 10.592, 3.823], [6.693, 4.536, 7.261], [5.476, 10.613, 6.947], [1.848, 1.124, 1.736], [9.474, 3.566, 1.786], [5.935, 5.524, 3.348], [8.979, 10.815, 6.811], [4.842, 2.613, 9.027], [5.104, 0.08, 10.59], [8.636, 6.403, 9.791], [5.48, 7.632, 9.076], [10.282, 0.932, 10.321], [0.21, 8.819, 8.652], [9.906, 0.96, 3.895], [8.481, 7.05, 1.958], [8.694, 7.06, 6.783], [8.619, 4.518, 4.686], [2.567, 9.227, 0.428], [5.894, 8.682, 1.327], [2.77, 8.054, 3.491], [4.651, 2.809, 2.022]], "O": [[1.054, 9.336, 6.813], [7.045, 10.113, 0.032], [10.354, 7.002, 8.248], [5.026, 4.844, 1.635], [9.016, 10.363, 2.606], [5.418, 6.231, 7.414], [0.241, 3.846, 7.638], [8.753, 1.833, 0.653], [0.264, 2.18, 2.643], [0.505, 10.605, 0.762], [0.117, 5.022, 2.355], [1.495, 7.938, 1.72], [4.639, 0.63, 8.643], [7.555, 7.949, 8.521], [9.74, 7.401, 0.353], [8.429, 5.342, 7.993], [2.539, 1.63, 6.576], [4.842, 3.561, 7.008], [4.643, 8.903, 10.566], [9.782, 10.285, 8.972], [6.111, 9.363, 5.15], [6.697, 7.589, 2.878], [0.538, 10.35, 3.96], [3.172, 0.251, 0.422], [8.102, 0.457, 4.975], [0.863, 2.306, 9.954], [7.942, 3.187, 6.185], [2.495, 4.049, 4.596], [9.186, 2.181, 8.9], [9.148, 4.474, 10.782], [5.627, 3.373, 3.929], [3.047, 3.628, 9.008], [1.963, 8.388, 9.56], [7.112, 5.966, 5.343], [6.374, 3.998, 9.43], [9.213, 8.878, 5.966], [1.385, 7.21, 4.746], [1.045, 5.331, 10.37], [2.607, 3.154, 1.472], [3.151, 9.594, 5.027], [4.169, 6.105, 9.771], [6.255, 10.613, 2.504], [10.063, 5.744, 5.549], [8.725, 2.728, 3.582], [4.242, 6.606, 4.387], [8.1, 5.134, 2.696], [2.348, 6.345, 7.23], [3.986, 9.119, 2.269], [5.482, 2.063, 0.222], [6.834, 6.863, 0.054], [10.528, 1.136, 6.096], [4.571, 8.739, 7.415], [9.96, 7.843, 3.238], [7.267, 10.869, 7.904], [3.462, 1.363, 3.269], [5.28, 1.034, 5.385]], "Zn": [[10.56, 3.916, 9.52], [2.66, 5.752, 5.347], [6.969, 2.034, 4.79], [0.447, 6.432, 0.917], [7.613, 9.777, 3.938], [0.416, 5.682, 7.151], [3.819, 5.143, 7.942], [7.885, 2.968, 10.107], [5.628, 5.266, 10.846], [2.31, 6.512, 9.599], [1.681, 2.542, 8.031], [2.121, 3.725, 10.7], [1.497, 3.754, 3.014], [10.854, 8.697, 4.961], [7.881, 9.698, 9.317], [2.738, 8.402, 6.88], [10.681, 9.363, 2.115], [7.763, 0.379, 1.452], [10.903, 6.244, 3.83], [9.656, 2.728, 7.094]]}}, "structure_relaxed_by_dft": {"cubic_cell_side_angstrom": 10.91, "positions_angstrom": {"In": [[1.569, 0.102, 5.648], [5.521, 7.496, 5.76], [3.901, 2.644, 5.256], [4.626, 10.566, 3.813], [6.679, 4.519, 7.237], [5.448, 10.59, 6.932], [1.831, 1.126, 1.711], [9.446, 3.557, 1.77], [5.923, 5.517, 3.351], [8.953, 10.785, 6.792], [4.826, 2.611, 9.003], [5.112, 0.087, 10.578], [8.625, 6.393, 9.757], [5.457, 7.614, 9.054], [10.24, 0.928, 10.29], [0.21, 8.809, 8.66], [9.881, 0.944, 3.871], [8.46, 7.028, 1.935], [8.669, 7.035, 6.749], [8.593, 4.496, 4.667], [2.576, 9.198, 0.428], [5.891, 8.662, 1.335], [2.746, 8.049, 3.496], [4.641, 2.803, 2.022]], "O": [[1.025, 9.313, 6.8], [7.042, 10.084, 0.042], [10.318, 6.999, 8.221], [5.019, 4.838, 1.64], [9.0, 10.317, 2.585], [5.412, 6.216, 7.393], [0.252, 3.833, 7.615], [8.716, 1.839, 0.644], [0.249, 2.172, 2.614], [0.511, 10.561, 0.72], [0.11, 5.0, 2.339], [1.499, 7.911, 1.716], [4.625, 0.627, 8.634], [7.528, 7.915, 8.488], [9.731, 7.412, 0.335], [8.422, 5.316, 7.967], [2.545, 1.614, 6.568], [4.827, 3.546, 6.986], [4.638, 8.883, 10.543], [9.743, 10.266, 8.931], [6.083, 9.338, 5.142], [6.704, 7.597, 2.903], [0.555, 10.316, 3.93], [3.188, 0.25, 0.446], [8.089, 0.434, 4.953], [0.863, 2.292, 9.952], [7.918, 3.167, 6.164], [2.469, 4.033, 4.607], [9.164, 2.18, 8.872], [9.121, 4.477, 10.755], [5.605, 3.369, 3.922], [3.036, 3.621, 8.994], [1.978, 8.372, 9.526], [7.089, 5.948, 5.327], [6.353, 4.004, 9.397], [9.141, 8.854, 5.907], [1.373, 7.183, 4.745], [1.024, 5.315, 10.33], [2.607, 3.154, 1.481], [3.144, 9.571, 5.032], [4.157, 6.094, 9.752], [6.231, 10.607, 2.489], [10.036, 5.723, 5.529], [8.698, 2.711, 3.564], [4.219, 6.589, 4.371], [8.071, 5.119, 2.679], [2.342, 6.332, 7.235], [3.985, 9.078, 2.273], [5.484, 2.078, 0.222], [6.837, 6.857, 0.083], [10.508, 1.131, 6.071], [4.55, 8.72, 7.414], [9.927, 7.813, 3.221], [7.239, 10.844, 7.884], [3.434, 1.361, 3.274], [5.265, 1.036, 5.374]], "Zn": [[10.533, 3.907, 9.495], [2.655, 5.739, 5.343], [6.955, 2.008, 4.764], [0.456, 6.42, 0.909], [7.618, 9.694, 3.94], [0.412, 5.669, 7.135], [3.819, 5.122, 7.916], [7.851, 2.968, 10.072], [5.616, 5.257, 10.823], [2.29, 6.483, 9.529], [1.684, 2.528, 8.015], [2.117, 3.729, 10.685], [1.486, 3.739, 3.018], [10.813, 8.672, 4.944], [7.852, 9.665, 9.295], [2.719, 8.39, 6.891], [10.654, 9.315, 2.075], [7.745, 0.393, 1.464], [10.876, 6.221, 3.812], [9.639, 2.727, 7.062]]}}, "run_times": ["melt and quench on the learned potential PET-MAD-S 1.6, 6 runs (98 to 100 atoms): 5,509 to 9,706 s each on 4 vCPUs (AMD EPYC, Intel Xeon).", "r²SCAN+rVV10 relaxation in VASP, 6 runs (98 to 100 atoms): 1,051 to 4,420 s each on 16 vCPUs (AMD EPYC).", "r²SCAN response to a field in VASP, 4 runs (98 to 100 atoms): 3,193 to 4,821 s each on 16 vCPUs (AMD EPYC).", "r²SCAN+rVV10 force constants in VASP, 4 runs (98 to 100 atoms): 1,551 to 1,962 s each on 16 vCPUs (AMD EPYC, Intel Xeon).", "r²SCAN+rVV10 elastic constants in VASP, 6 runs (98 to 100 atoms): 2,269 to 5,732 s each on 16 vCPUs (AMD EPYC, Intel Xeon).", "HSE06 levels in VASP, 4 runs (98 to 100 atoms): 286 to 470 s each on 16 vCPUs (AMD EPYC).", "r²SCAN optical spectrum in VASP, 4 runs (98 to 100 atoms): 1,466 to 2,830 s each on 16 vCPUs (AMD EPYC)."]}